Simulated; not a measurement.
{"formula": "Pu2TeCl2", "space_group": "R-3m", "property": "relaxed structure and formation energy", "method": {"name": "r²SCAN+rVV10", "program": "dft", "known_error": "On compounds of Pa to Cm in our tests, with or without rVV10, it missed over 50 measured formation enthalpies by 0.07 to 0.08 eV per atom and 147 volumes by 2.2% on average."}, "notes": ["A learned potential took the relaxation's first steps, and DFT finished it. No distortion of lower symmetry was looked for, except any that an order of spins or orbitals brings, so the crystal may be unstable against one.", "The values with spin–orbit coupling rest on a further run, with no atom moved and the spins started along c. All the others leave it out. With Pa to Cm we haven't tested the coupling's effect on the formation energy against measurement, and it can differ much between functionals and between programs.", "The hull is built from a list of measured and predicted phases of these elements, in the same method. Most of those were relaxed by a learned potential and then loosely by DFT, which in a few left the potential's cell as it was.", "In our tests the cohesive energies of Th to Cm missed by up to 1 eV per atom.", "The density takes Pu's mass number as 244.", "The states at the Fermi level are averaged over about 0.1 eV.", "Our list of phases has no other structure of this formula, so none was compared.", "A partly filled 5f shell has several states in r²SCAN, and a calculation can end in one that is up to 0.1 eV per atom above the lowest, with another gap and another ranking of the magnetic orders. In our tests, r²SCAN's volumes for metals with moments on plutonium ran from 6% too small to 10% too large.", "The moments on plutonium are the spins alone, without the orbital moment, which opposes the spin and is usually as large or larger. The real moments on plutonium, and their order, may be quite different, and in many such metals they vanish. With five 5f electrons plutonium's real moment is about 1 μB at most, and with six it is zero, so a larger spin here doesn't mean a larger real moment.", "Plutonium has no stable isotope, so this crystal is radioactive.", "DFT can miss strong correlation in the 5f bands of plutonium, so the real states at the Fermi level may be quite different.", "Without a U, r²SCAN+rVV10 can turn an insulating oxide or halide with moments into a metal.", "r²SCAN+rVV10 can give a metal moments that are too large, or that the real one lacks, and can choose the wrong order."], "caution": "Some of these results are doubtful; see the notes after them.", "values": {"formation_energy_eV_per_atom": -1.883, "energy_above_hull_meV_per_atom": 98, "cohesive_energy_eV_per_atom": 4.39, "band_gap_eV": 0.0, "states_at_fermi_level_per_eV_per_atom": 0.55, "unenhanced_sommerfeld_coefficient_mJ_per_K2_per_mol_of_atoms": 1.3, "density_g_per_cm3": 7.63, "volume_Å3_per_atom": 29.87, "magnetic_order": "antiferromagnetic", "kind_of_order_is_decided_in_this_method": false, "net_moment_μB_per_formula_unit": 0.0, "formation_energy_with_spin_orbit_eV_per_atom": -1.772, "band_gap_with_spin_orbit_eV": 0.0, "states_at_fermi_level_with_spin_orbit_per_eV_per_atom": 1.38, "dimensions_of_bonding": 2, "is_polar": false, "nearest_neighbours_Å": {"Pu–Cl": 2.85, "Pu–Te": 3.14}, "neighbours": {"Pu": "3 Cl at 2.85 Å and 3 Te at 3.14 Å [PuCl₃Te₃ octahedron, angles 86 to 97°]", "Te": "6 Pu at 3.14 Å", "Cl": "3 Pu at 2.85 Å"}, "lowest_mixture_of_other_formulas": [{"formula": "Pu2Cl5", "space_group": "C2/c", "share_of_atoms": 0.56, "formation_energy_eV_per_atom": -2.505, "structure_is_from": "OQMD"}, {"formula": "PuTe", "space_group": "Fm-3m", "share_of_atoms": 0.4, "formation_energy_eV_per_atom": -1.446, "structure_is_from": "the Materials Project"}, {"formula": "Pu", "share_of_atoms": 0.04}], "energy_above_that_mixture_meV_per_atom": 98}, "structure": {"cell": {"a": 4.283, "c": 28.2}, "sites": [["Pu", "6c", 0, 0, 0.4019], ["Te", "3a", 0, 0, 0], ["Cl", "6c", 0, 0, 0.2143]], "relaxed_in": "r²SCAN+rVV10", "before_relaxation": {"source": "a calculated one from the Alexandria database", "space_group": "R-3m", "cell": {"a": 4.268, "c": 30.265}, "sites": [["Pu", "6c", 0, 0, 0.3972], ["Te", "3a", 0, 0, 0], ["Cl", "6c", 0, 0, 0.2223]]}}, "notes_on_the_results": {"notes": ["Through its 3 Te and 3 Cl, Pu shares edges with 9 Pu, and corners with 3 Pu (Pu–Te–Pu 180°).", "The strongest bonds, judged by their lengths, form layers, and the shortest contact between those is Cl–Cl at 3.65 Å.", "The formation energy is relative to distorted δ-Pu (not its usual form, antiferromagnetic in r²SCAN+rVV10, unlike the real metal), trigonal Te and Cl₂ molecules.", "The magnetic order is undecided, since the lowest states are too close to rank with confidence.", "Against the structure on which the magnetic orders were first compared, the lowest one's relaxation strains the crystal by up to 2.7%.", "Spin–orbit coupling's change in the states at the Fermi level is so large that it may come from a sharp peak in the density of states, and is then unreliable."]}, "run_times": {"relaxation_and_ground_state": ["The learned potential PET-OMat, first guess at the structure, which DFT may not use (5 atoms): 12 s on 4 vCPUs (AMD EPYC).", "r²SCAN+rVV10 single point, 5 runs (5 atoms, spin-polarised): from 31 s to 3.0 min (both of those: 392 k-points, light settings) on 4 vCPUs, summing to 7.8 min.", "r²SCAN+rVV10 single point, 10 runs (spin-polarised, light settings): from 8 s to 62 s (both of those: 10 atoms, 196 k-points) on 16 vCPUs, summing to 5.5 min.", "r²SCAN+rVV10 single point (20 atoms, 256 k-points, spin-polarised, light settings): 8.9 min on 32 vCPUs (Intel Xeon).", "r²SCAN+rVV10 relaxation, 10 runs (spin-polarised): from 44 s (5 atoms, 338 k-points, 2 steps) to 22 min (20 atoms, 256 k-points, 4 steps) on 16 vCPUs (Intel Xeon), summing to 59 min.", "r²SCAN+rVV10 single point with band energies (5 atoms, 722 k-points, bands at 156 k-points, spin-polarised): 1.9 min on 16 vCPUs (AMD EPYC).", "r²SCAN+rVV10 single point with density of states (5 atoms, 121 k-points, 968-point k-mesh for the density of states, spin-polarised): 2.0 min on 16 vCPUs (Intel Xeon).", "r²SCAN+rVV10+SOC single point with density of states (5 atoms, 121 k-points, 968-point k-mesh for the density of states): 2.6 min on 16 vCPUs (Intel Xeon).", "Together these used 24 vCPU-hours."]}}